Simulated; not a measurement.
{"formula": "GdRuGe", "space_group": "Pnma", "property": "Bader charges", "method": {"name": "r²SCAN, with Bader's analysis of the density", "program": "our DFT code", "known_error": "In our tests on over 100 crystals, our DFT code's and VASP's mean charges of an element differed by 0.01 e in the median, and by about 0.3 e at most, in perchlorates, where our DFT code's match a calculation with all the electrons."}, "notes": ["A Bader charge is not an oxidation state: in a salt it's usually smaller, and in an alloy it also counts how the atoms share the space.", "Our own script averages the atoms' charges, and gives any maximum of the density on a bond between two like atoms of a non-metal or metalloid to those atoms.", "Electrons between the atoms, as in an electride, count as an atom's unless the density has a maximum there.", "The remaining notes are on the crystal's structure and ground state.", "A real form can lie above another if it is made at high pressure or temperature. DFT can also misrank two forms, as r²SCAN puts rutile above anatase, and hcp Co above bcc.", "r²SCAN can choose the wrong magnetic order in a metal."], "caution": "The crystal's structure or ground state is in some doubt; see the notes after the results.", "values": {"mean_charges_e": {"Gd": 1.44, "Ru": -0.94, "Ge": -0.5}, "mean_basin_volumes_Å3": {"Gd": 17.3, "Ru": 20.9, "Ge": 18.7}}, "structure": {"cell": {"a": 7.124, "b": 4.458, "c": 7.155}, "sites": [["Gd", "4c", 0.02, 0.25, 0.1893], ["Ru", "4c", 0.3488, 0.25, 0.9355], ["Ge", "4c", 0.198, 0.25, 0.6072]], "relaxed_in": "r²SCAN", "starting_structure": "a calculated one from the Materials Project"}, "ground_state": {"method": "r²SCAN", "program": "our DFT code", "energy_above_hull_meV_per_atom": 18, "magnetic_order": "ferromagnetic"}, "notes_on_the_results": {"notes": ["The remaining notes are on the crystal's structure and ground state.", "The crystal lies 18 meV per atom above another structure of this formula, one built by analogy with a form of SmRuGe, in space group P4/nmm."]}, "run_times": {"this_property": ["Our DFT code, r²SCAN single point with Bader charges (12 atoms, 384 k-points, spin-polarised): 83 s on 16 vCPUs (AMD EPYC)."]}}